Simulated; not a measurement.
{"formula": "Sc2NiRh5B2", "space_group": "P4/mbm", "property": "orbital make-up of the electronic states", "method": {"name": "r²SCAN, with Löwdin's projections of the states", "program": "our DFT code", "known_error": "In our tests on 61 crystals, our DFT code and VASP agreed within 0.05 eV on a centre and 1 point on a share nine times in ten, but another choice of orbitals often changes a share by 10 to 60% of itself, and typically moves a centre by 0.1 eV, or by 0.3 for an early metal's d and 0.7 for a metal's p."}, "notes": ["Our DFT code projects the states on free atoms' orbitals, made orthogonal by Löwdin's method, and our own script averages over energy, so counts and shares are approximate.", "A shell's centre is the mean energy of the middle 80% of its filled states, over all its element's atoms, and its marks are the means around their 10% and 90% points. Its count includes its share of the bonds, so a formally empty shell has one too.", "Energies are from the Fermi level, and states are counted down to −12 eV, or −17 for Sc 3d and B 2p. A shell may have gaps between its marks, so its centre is a mean and needn't be a level. Weight in a distant band can pull a mark far out, and the centre too.", "Densities of states are of both spins, and are converged to about 5%, except beside narrow peaks and in dips. Those at the Fermi level are averaged over about 0.1 eV, so beside a steep edge they take in its tail.", "The rest of the states lies in shells that aren't named, such as most elements' outer s, or in no orbital, as between the atoms. Most metals' empty p shells aren't projected on, so their neighbours' counts and shares take in part of that weight.", "The d shell of Sc is wide enough to take in part of the neighbours' states, so its weight in the filled states and at the Fermi level can be too high.", "The remaining notes are on the crystal's structure and ground state.", "r²SCAN can give a metal moments that are too large, or that the real one lacks, and can choose the wrong order."], "structure": {"cell": {"a": 9.222, "c": 3.036}, "sites": [["Sc", "4g", 0.1755, 0.6755, 0], ["Ni", "2a", 0, 0, 0], ["Rh", "2c", 0, 0.5, 0.5], ["Rh", "8j", 0.0707, 0.2152, 0.5], ["B", "4g", 0.3738, 0.8738, 0]], "relaxed_in": "r²SCAN", "starting_structure": "a calculated one from the Alexandria database"}, "values": {"filled_shells": {"Sc 3d": {"electrons_per_atom": 1.7, "centre_eV": -2.89, "lower_mark_eV": -5.8, "upper_mark_eV": -0.7}, "Ni 3d": {"electrons_per_atom": 8.6, "centre_eV": -2.02, "lower_mark_eV": -3.9, "upper_mark_eV": -0.6}, "Rh 4d": {"electrons_per_atom": 8.3, "centre_eV": -3.16, "lower_mark_eV": -5.5, "upper_mark_eV": -1.2}, "B 2p": {"electrons_per_atom": 2.5, "centre_eV": -4.49, "lower_mark_eV": -6.3, "upper_mark_eV": -1.2}}, "states_at_the_fermi_level_per_eV_per_atom": 0.47, "mean_states_per_eV_per_atom_in_ranges_from_the_fermi_level": {"−1.5 to 0 eV": 0.79, "−0.3 to 0 eV": 0.56, "0 to 0.3 eV": 0.5, "0 to 1.5 eV": 0.49}, "shares_at_the_fermi_level_percent": {"Rh 4d": 46, "Ni 3d": 20, "Sc 3d": 13, "B 2p": 9, "the rest": 13}, "states_at_the_fermi_level_per_eV_per_atom_of_its_element": {"Sc 3d": 0.3, "Ni 3d": 0.96, "Rh 4d": 0.43, "B 2p": 0.21}}, "ground_state": {"method": "r²SCAN", "program": "our DFT code", "energy_above_hull_meV_per_atom": 24, "magnetic_order": "ferromagnetic"}, "notes_on_the_results": {"notes": ["Within 1.5 eV of the Fermi level the density of states, per eV and atom and averaged over about 0.1 eV, is highest (1.39) at the lower end of that range. Within 1.5 eV of the Fermi level it is lowest (0.33) at +0.75 eV."]}, "run_times": {"this_property": ["Our DFT code, r²SCAN single point with density of states (20 atoms, 192 k-points, 1,078-point k-mesh for the density of states, spin-polarised): 2.1 min on 16 vCPUs (Intel Xeon)."]}}